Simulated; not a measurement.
{"formula": "Mg2Te2O7", "space_group": "Cm", "property": "band gap under pressure", "method": {"name": "r²SCAN, from cells of slightly less and more volume with the shape and atoms relaxed, at 0 K", "program": "dft", "known_error": "In our tests of r²SCAN on nine mostly stiff crystals without moments, the gap's dE/d ln V was on average 1.0 eV from the measured one and its dE/dP 7 meV per GPa, though a soft crystal's error per GPa can be many times that."}, "notes": ["The slopes leave out spin–orbit coupling, which can change them.", "The remaining notes are on the crystal's structure and ground state.", "The gap in r²SCAN is typically 20 to 30% too narrow, by our tests."], "caution": "Some of these results are doubtful; see the notes after them.", "values": {"gap_slope_with_pressure_meV_per_GPa": 50.6, "gap_slope_with_log_volume_eV": -3.76, "least_direct_gap_slope_with_log_volume_eV": null, "hydrostatic_bulk_modulus_GPa": 74.3}, "structure": {"cell": {"a": 6.773, "b": 8.132, "c": 5.298, "beta": 96.07}, "sites": [["Mg", "4b", 0, 0.1984, 0], ["Te", "2a", 0.2654, 0, 0.567], ["Te", "2a", 0.7218, 0, 0.371], ["O", "2a", 0.0524, 0, 0.3054], ["O", "2a", 0.0801, 0, 0.8094], ["O", "2a", 0.4293, 0, 0.2801], ["O", "4b", 0.2349, 0.3285, 0.1356], ["O", "4b", 0.386, 0.1922, 0.6793]], "relaxed_in": "r²SCAN", "starting_structure": "a calculated one from the Alexandria database"}, "ground_state": {"method": "r²SCAN", "program": "dft", "energy_above_hull_meV_per_atom": 59, "band_gap_eV": 3.51, "band_gap_with_spin_orbit_eV": 3.51, "magnetic_order": "none"}, "notes_on_the_results": {"notes": ["With 2% less and more volume (steps of 0.02 in ln V), and the shape and atoms relaxed, the pressure changes by +1.54 and −1.43 GPa, which is a bulk modulus of 74.3 GPa. Each 1% of volume changes a by 0.15%, b by 0.48% and c by 0.38%, and the angles too.", "The r²SCAN gap changes by +74 meV when squeezed and by −77 meV when stretched, so dE/d ln V is −3.76 eV and dE/dP is 50.6 meV per GPa.", "The least direct gap changes by +41 meV when squeezed and by −67 meV when stretched. Those make no single slope. The squeezed side alone gives a dE/d ln V of −2.03 eV and the stretched side −3.34, and neither counts as a result.", "In this method a strain lowers the structure's energy, so it is mechanically unstable, and these results are for it with its symmetry kept."]}, "run_times": {"this_property": ["r²SCAN relaxation in a fixed cell, 7 runs (11 atoms, 288 k-points): from 27 s (5 steps) to 48 s (6 steps) on 16 vCPUs (Intel Xeon), summing to 4.1 min.", "r²SCAN single point with band energies, 3 runs (11 atoms, 75 k-points, bands at 74 k-points): 21 to 22 s each on 4 vCPUs (Intel Xeon), summing to 65 s.", "Together these used 69 vCPU-minutes."]}}